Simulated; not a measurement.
{"formula": "Ra2La3Cu2AmO10", "space_group": "Amm2", "property": "magnetic ground state among collinear orders", "method": {"name": "r²SCAN+U (U = 3 eV on Cu)", "program": "dft", "known_error": "It can choose the wrong order, or give one to a crystal that really has none, and on three antiferromagnets of divalent Cu in our tests, r²SCAN with a U made the strongest coupling 1.3 to 1.9 times the measured one."}, "notes": ["The moments are spins alone, and a site's is that within a sphere whose radius is about 0.4 of its atom's shortest bond.", "A label such as Cu1 counts that element's sites, in the structure's order.", "The values with spin–orbit coupling rest on a further run, with no atom moved and the spins started along c. All the others leave it out.", "Nearly all the compounds of Am and Ra from which the hull is built are copies of like elements' compounds, so a missing competing phase is likelier than usual.", "A partly filled 5f shell has several states in r²SCAN, and a calculation can end in one that is up to 0.1 eV per atom above the lowest, with another gap and another ranking of the magnetic orders. In our tests against measurement, r²SCAN bound trivalent americium too weakly, by about 0.8 eV for each Am atom, and tetravalent by 0.4. So it can make americium divalent where it really isn't.", "The moments on americium are the spins alone, without the orbital moment. In trivalent americium, the usual kind, the orbital moment cancels the spin, so americium may really have no moment.", "r²SCAN puts the filled 5f levels of americium too high and the empty ones too low, so the real gap may be much wider than r²SCAN's, as it was by 1.5 to 2 eV in our tests of three dioxides.", "The ground state's two gaps alone don't show whether spin–orbit coupling has inverted the bands.", "With spin–orbit coupling a gap in r²SCAN+U is usually too narrow, unless the bands are inverted, so it needn't be nearer the real one than the gap without."], "caution": "Some of these results are doubtful; see the notes after them.", "values": {"magnetic_order": "ferrimagnetic", "kind_of_order_is_decided_in_this_method": false, "net_moment_μB_per_formula_unit": 4.0, "magnetisation_T": 0.17, "site_moments_μB": {"Cu1": -0.62, "Cu2": -0.59, "Am": 5.35, "O1": -0.09, "O2": -0.11, "O4": -0.11}, "with_spin_orbit": {"sizes_of_spin_moments_μB": {"Cu": 0.6, "Am": 5.17}, "net_spin_moment_μB_per_formula_unit": 3.85}, "without_it_on_the_same_k_points": {"sizes_of_spin_moments_μB": {"Cu": 0.6, "Am": 5.35}, "net_spin_moment_μB_per_formula_unit": 4.0}, "list_of_orders": [{"order": "the ground state's order (spins opposed in all of the Am–Cu1 pairs at 3.37 Å, all of the Am–Cu2 pairs at 4.29 Å and none of the Cu1–Cu2 pairs at 4.86 Å)", "energy_meV_per_magnetic_atom": -3.9}, {"order": "spins opposed in all of the Am–Cu1 pairs at 3.37 Å, all of the Am–Cu2 pairs at 4.29 Å and all of the Cu1–Cu2 pairs at 4.86 Å", "energy_meV_per_magnetic_atom": -3.6}, {"order": "spins opposed in all of the Am–Cu1 pairs at 3.37 Å, all of the Am–Cu2 pairs at 4.29 Å and half of the Cu1–Cu2 pairs at 4.86 Å", "energy_meV_per_magnetic_atom": -3.2}, {"order": "spins opposed in none of the Am–Cu1 pairs at 3.37 Å, all of the Am–Cu2 pairs at 4.29 Å and all of the Cu1–Cu2 pairs at 4.86 Å", "energy_meV_per_magnetic_atom": 0}]}, "structure": {"cell": {"a": 5.902, "b": 9.721, "c": 9.631}, "sites": [["Ra", "4d", 0, 0.2494, 0], ["La", "2b", 0.5, 0, 0.422], ["La", "4e", 0.5, 0.1745, 0.7494], ["Cu", "2a", 0, 0, 0.2444], ["Cu", "2a", 0, 0, 0.7529], ["Am", "2b", 0.5, 0, 0.0758], ["O", "4c", 0.2404, 0, 0.613], ["O", "4c", 0.2419, 0, 0.8929], ["O", "4e", 0.5, 0.2497, 0.9968], ["O", "8f", 0.2423, 0.136, 0.2433]], "relaxed_in": "r²SCAN+U (U = 3 eV on Cu)", "starting_structure": "a guess, made by putting other elements into another crystal's structure, with its cell estimated from like compounds, by learned potentials and a fit to DFT's volumes"}, "ground_state": {"method": "r²SCAN+U", "program": "dft", "energy_above_hull_meV_per_atom": 54}, "notes_on_the_results": {"notes": ["By their coarse meshes of k-points, the list's energies can be several meV off.", "The lowest calculated mixture of competing phases rests on the fitted energy of Cu, with which that metal's compounds are usually off by 0.1 eV for each of its atoms, and seldom by over 0.3. Alloys and other metal-rich compounds of Cu are left out in r²SCAN+U, and one of them might lower the mixture.", "The magnetic order is undecided, since the lowest states are too close to rank with confidence. One of them has opposed spins and no net moment, and the values are for another. Spins are opposed in all of the Am–Cu1 pairs at 3.37 Å and in all of the Am–Cu2 pairs at 4.29 Å. The pairs that O bridges at over 140° are Am–O–Cu at 4.29 Å (174°), all opposed.", "This is the lowest state found from 18 collinear starts. The list's distances and energies, per Cu or Am atom, are from rougher runs with fewer k-points, on the structure relaxed from parallel spins. With the full k-points, and relaxed only where that promised a gain, this state lies 3.9 meV per Cu or Am atom below the state that parallel spins led to. Relaxing this order promised next to no gain, so its structure is the one to which the parallel start relaxed. Some spins of a parallel start turned over by themselves, so there is no relaxed parallel state to compare with. The gap depends on the order: in r²SCAN+U and on the same k-points, another state, with opposed spins and no net moment, has a gap that is 0.08 eV wider. The list leaves out further states, from −0.3 up.", "The electrons with a U may settle in several states, and this is the lowest that a search found in this cell.", "A run with spin–orbit coupling can settle in several states, so it was started both afresh and from the saved density of a run without the coupling. The start from the density gives the values with the coupling, since it ended 15 meV per Am atom below the fresh start, which had a gap of 0.36 eV. These starts can't rule out a still lower state. Each run that read the density was on the DFT code, and its time includes a repeat of the run that saved it."]}}